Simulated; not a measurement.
{"formula": "Rb2Mn2C12O12·2H2O", "space_group": "P2_1/c", "property": "refractive index and optical absorption", "method": {"name": "r²SCAN+rVV10 by independent particles, moved to HSE06's gap, without excitons, local fields, phonons or spin–orbit coupling", "program": "dft", "known_error": "We have no test on magnets, and in our tests on 54 other crystals with direct gaps over 1.2 eV, it missed the refractive index measured below the gap by 3% on average."}, "notes": ["In a magnet one shift for all transitions is crude, and those within an ion's own shell, which colour many such crystals, are missing.", "The onsets share the error of HSE06's gap. In our tests on eight chalcogenides of divalent manganese, HSE06 missed the measured gap by 0.3 eV on average, and was about 1 eV too narrow in the one oxide.", "The remaining notes are on the crystal's structure and ground state.", "Without a U, the gap in r²SCAN+rVV10 of a compound with moments on an open d shell can be several times too narrow.", "r²SCAN+rVV10 can choose the wrong magnetic order, or give one to a crystal that really has none."], "structure": {"cell": {"a": 8.369, "b": 10.937, "c": 9.347, "beta": 118.32}, "sites": [["Rb", "4e", 0.1247, 0.1785, 0.1326], ["Mn", "4e", 0.4178, 0.5985, 0.6817], ["H", "4e", 0.3808, 0.1093, 0.4828], ["H", "4e", 0.418, 0.2478, 0.5228], ["C", "4e", 0.0564, 0.5594, 0.9012], ["C", "4e", 0.1251, 0.6128, 0.7921], ["C", "4e", 0.1179, 0.0096, 0.6682], ["C", "4e", 0.1724, 0.5528, 0.0684], ["C", "4e", 0.2422, 0.0302, 0.8474], ["C", "4e", 0.3441, 0.6266, 0.1367], ["O", "4e", 0.0448, 0.6997, 0.7016], ["O", "4e", 0.2103, 0.5267, 0.4478], ["O", "4e", 0.2615, 0.5549, 0.7993], ["O", "4e", 0.3283, 0.7317, 0.0761], ["O", "4e", 0.3664, 0.1088, 0.8829], ["O", "4e", 0.3871, 0.1718, 0.559], ["O", "4e", 0.4899, 0.5845, 0.2482]], "relaxed_in": "r²SCAN+rVV10", "starting_structure": "a measured one from the Crystallography Open Database"}, "values": {"refractive_index_at_long_wavelengths": 1.75, "electronic_permittivity": 3.08, "refractive_index_at_589_nm": 1.79, "refractive_index_at_589_nm_by_polarisation": {"along b": 1.76, "at 10° from c": 1.79, "nearly perpendicular to the bc plane": 1.83}, "birefringence_at_long_wavelengths": 0.065, "birefringence_at_589_nm": 0.073, "abbe_number": 26, "onset_of_direct_absorption_at_1_per_μm_eV": 3.39, "onset_above_band_gap_eV": 0.0, "onset_of_direct_absorption_at_10_per_μm_eV": 3.46, "direct_absorption_at_589_nm_per_μm": 0, "efficiency_of_an_ideal_solar_cell_0.5_μm_thick_by_direct_absorption_percent": 0.8}, "ground_state": {"method": "r²SCAN+rVV10", "program": "dft", "energy_above_hull_meV_per_atom": 123, "magnetic_order": "antiferromagnetic"}, "notes_on_the_results": {"notes": ["Every transition is moved up by 1.54 eV, which makes the least direct gap 3.39 eV, as in HSE06. That is also its band gap.", "The transition across r²SCAN+rVV10's least direct gap, at Γ, is weak: its Kane energy 2|p|²/m is 0.01 eV, as a mean over polarisations. The first transition at that point whose mean Kane energy is 1 eV or more lies 2.79 eV higher. But absorption is strong just above that gap, so the transition across the least direct gap doesn't describe the edge.", "The polarisations' onsets lie close together: their spread, from where one reaches 1 per μm to where all do, is 0.01 eV.", "Up to 10 eV, the mean ε₂, smoothed by 0.1 eV, has 7 peaks, of which the lowest in energy and the most prominent are 0.32 at 3.5 eV, 2.6 at 5.5 eV, 2.5 at 6.2 eV and 2.5 at 8.8 eV.", "The mean indices, the absorption, its onsets and the efficiency are from n and k averaged over the three principal polarisations, whose permittivities are the eigenvalues of the complex tensor. The electronic permittivity is the mean of those eigenvalues in the static limit, and so needn't be the mean index squared."]}, "run_times": {"this_property": ["HSE06 single point with band energies (68 atoms, 12 k-points, bands at 7 k-points, spin-polarised): 2.0 min on 32 vCPUs (AMD EPYC).", "r²SCAN+rVV10 single point with independent-particle optics (68 atoms, 60 k-points, 379 bands, k·p interpolation between the k-points, spin-polarised): 4.6 min on 16 vCPUs (AMD EPYC).", "r²SCAN+rVV10 single point with independent-particle optics (68 atoms, 60 k-points, 1 k-point for the optics, 110 empty bands, spin-polarised): 5.5 min on 16 vCPUs (AMD EPYC).", "Together these used 3.8 vCPU-hours."]}}